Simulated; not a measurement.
{"formula": "CsTlPuSe3", "space_group": "P2_1/m", "property": "magnetic ground state among collinear orders", "method": {"name": "r²SCAN+rVV10", "program": "dft", "known_error": "On compounds of Ce, Yb and the actinides in our tests, it told rightly whether a magnet has a net moment or is an antiferromagnet in 29 of 41, and gave moments to 30 of 43 that have no magnetic order."}, "notes": ["The moments are spins alone, and a site's is that within a sphere whose radius is about 0.4 of its atom's shortest bond.", "A label such as Se1 counts that element's sites, in the structure's order.", "A partly filled 5f shell has several states in r²SCAN, and a calculation can end in one that is up to 0.1 eV per atom above the lowest, with another gap and another ranking of the magnetic orders.", "The moments on plutonium are the spins alone, without the orbital moment, which opposes the spin and is usually as large or larger. The real moments on plutonium, and their order, may be quite different, or they may vanish. With five 5f electrons plutonium's real moment is about 1 μB at most, and with six it is zero, so a larger spin here doesn't mean a larger real moment.", "r²SCAN puts the filled 5f levels of plutonium too high and the empty ones too low, so the real gap may be much wider than r²SCAN's. The ground state leaves out spin–orbit coupling, which may narrow or close its gap."], "caution": "Some of these results are doubtful; see the notes after them.", "structure": {"cell": {"a": 8.907, "b": 4.319, "c": 10.327, "beta": 96.81}, "sites": [["Cs", "2e", 0.089, 0.25, 0.1851], ["Tl", "2e", 0.7484, 0.25, 0.5075], ["Pu", "2e", 0.4142, 0.25, 0.8286], ["Se", "2e", 0.15, 0.25, 0.6681], ["Se", "2e", 0.4766, 0.25, 0.3098], ["Se", "2e", 0.6871, 0.25, 0.014]], "relaxed_in": "r²SCAN+rVV10", "starting_structure": "a calculated one from the Alexandria database"}, "values": {"magnetic_order": "antiferromagnetic", "kind_of_order_is_decided_in_this_method": true, "net_moment_μB_per_formula_unit": 0.0, "site_moments_μB": {"Pu": [4.21, -4.21], "Se1": [0.11, -0.11], "Se2": [0.11, -0.11], "Se3": [0.13, -0.13]}, "list_of_orders": [{"order": "the ground state's order (spins opposed in none of the Pu–Pu pairs at 4.27 Å, half at 7.45 Å and none at 8.82 Å)", "energy_meV_per_magnetic_atom": -1.2}, {"order": "spins opposed in none of the Pu–Pu pairs at 4.27 Å, none at 7.45 Å and all at 8.82 Å", "energy_meV_per_magnetic_atom": -0.3}, {"order": "parallel spins", "energy_meV_per_magnetic_atom": 0}, {"order": "spins opposed in 1/4 of the Pu–Pu pairs at 4.27 Å, half at 7.45 Å and 1/4 at 8.82 Å", "energy_meV_per_magnetic_atom": 4.4}, {"order": "spins opposed in all of the Pu–Pu pairs at 4.27 Å, all at 7.45 Å and none at 8.82 Å", "energy_meV_per_magnetic_atom": 17.9}]}, "ground_state": {"method": "r²SCAN+rVV10", "program": "dft", "energy_above_hull_meV_per_atom": 26}, "notes_on_the_results": {"notes": ["By their coarse meshes of k-points, the list's energies can be several meV off.", "Spins are parallel out to 4.32 Å, and opposed in half of the Pu–Pu pairs at 7.45 Å and in none at 8.64 Å. The spins form (001) layers 3.5 to 6.7 Å apart, two up and two down.", "This is the lowest state found from ten collinear starts. The list's distances and energies, per Pu, are from rougher runs with fewer k-points, on the structure relaxed from parallel spins. With the full k-points, and relaxed only where that promised a gain, this state lies 1.2 meV per Pu below parallel spins. Relaxing this order promised next to no gain, so its structure is the one to which the parallel start relaxed. The list leaves out further states, from +10.4 up.", "Its bands and formation energy have no values with spin–orbit coupling, since the further runs for that didn't find the crystal's gap again, even without the coupling.", "The sizes of their spin moments in μB with the coupling, and in brackets without it, are: Pu 3.99 (4.29), Se 0.10 (0.14)."]}}